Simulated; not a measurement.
{"formula": "YAsSe", "space_group": "Pnma", "property": "shifts of the vibrations at Γ with pressure", "method": {"name": "harmonic modes at Γ, from force constants by perturbation theory in r²SCAN, in cells with 2% less and more volume, with the shape and atoms relaxed", "program": "The DFT code, with our own scripts for the modes and their slopes", "known_error": "In our only test on a metal, Sb, the slope was nearly twice the measured one, while in 14 insulators without moments, half of 62 measured slopes, all under 10 cm⁻¹ per GPa, were met within 0.4."}, "notes": ["A Grüneisen parameter is −d ln ν/d ln V, and a slope is that times the frequency over the bulk modulus, both at zero pressure and 0 K.", "Under 50 cm⁻¹ neither a Grüneisen parameter nor a slope counts as a value, since a small error in the forces can change them much.", "In our tests, two codes' Grüneisen parameters differed by up to 0.15 for lines above 170 cm⁻¹, and mostly by up to 0.4 for those from 90 to 150, and none under 90 was compared. For a line near 90 cm⁻¹ that pressure softens fast, they were −5.9 and −4.4.", "In our tests on 20 non-magnetic metals in r²SCAN, 1.5 times the k-points along each axis changed the highest line's Grüneisen parameter by 3% or less in 18, and by 10 and 14% in the other two.", "The k-points can move a metal's low modes far: in our tests a denser mesh raised one by half in one metal, and made a large imaginary one real in another."], "caution": "Some of these results are doubtful; see the notes after them.", "values": {"highest_mode_slope_cm-1_per_GPa": 1.5, "highest_mode_gruneisen_parameter": 0.57, "least_gruneisen_parameter_of_modes_from_50_cm-1": -0.2, "modes": [{"frequency_cm-1": 46, "symmetry": "B3g", "allowed_in": "Raman", "gruneisen_parameter": null, "slope_cm-1_per_GPa": null, "kinetic_energy_and_motion": "Y 50%, Se 49%"}, {"frequency_cm-1": 46, "symmetry": "Ag", "allowed_in": "Raman", "gruneisen_parameter": null, "slope_cm-1_per_GPa": null, "kinetic_energy_and_motion": "Se 50%, Y 49%"}, {"frequency_cm-1": 49, "symmetry": "Au", "allowed_in": "neither Raman nor infrared", "gruneisen_parameter": null, "slope_cm-1_per_GPa": null, "kinetic_energy_and_motion": "As 68%, Y 22%"}, {"frequency_cm-1": 49, "symmetry": "B3u", "allowed_in": "infrared", "gruneisen_parameter": null, "slope_cm-1_per_GPa": null, "kinetic_energy_and_motion": "As 66%, Y 24%"}, {"frequency_cm-1": 78, "symmetry": "B2u", "allowed_in": "infrared", "gruneisen_parameter": 2.2, "slope_cm-1_per_GPa": 2.2, "kinetic_energy_and_motion": "As 69%, Se 18%"}, {"frequency_cm-1": 80, "symmetry": "B1u", "allowed_in": "infrared", "gruneisen_parameter": 2.6, "slope_cm-1_per_GPa": 2.7, "kinetic_energy_and_motion": "As 65%, Y 21%"}, {"frequency_cm-1": 81, "symmetry": "B1g", "allowed_in": "Raman", "gruneisen_parameter": 1.2, "slope_cm-1_per_GPa": 1.2, "kinetic_energy_and_motion": "Y 66%, Se 33%"}, {"frequency_cm-1": 83, "symmetry": "B2g", "allowed_in": "Raman", "gruneisen_parameter": 1.6, "slope_cm-1_per_GPa": 1.7, "kinetic_energy_and_motion": "Y 65%, Se 33%"}, {"frequency_cm-1": 84, "symmetry": "B1u", "allowed_in": "infrared", "gruneisen_parameter": 2.2, "slope_cm-1_per_GPa": 2.4, "kinetic_energy_and_motion": "As 59%, Y 28%"}, {"frequency_cm-1": 91, "symmetry": "Au", "allowed_in": "neither Raman nor infrared", "gruneisen_parameter": 1.8, "slope_cm-1_per_GPa": 2.1, "kinetic_energy_and_motion": "Y 44%, As 31%, Se 24%"}, {"frequency_cm-1": 95, "symmetry": "B2g", "allowed_in": "Raman", "gruneisen_parameter": 1.5, "slope_cm-1_per_GPa": 1.8, "kinetic_energy_and_motion": "Se 61%, Y 39%"}, {"frequency_cm-1": 96, "symmetry": "B3u", "allowed_in": "infrared", "gruneisen_parameter": 2.0, "slope_cm-1_per_GPa": 2.5, "kinetic_energy_and_motion": "Y 42%, As 34%, Se 24%"}, {"frequency_cm-1": 122, "symmetry": "B1g", "allowed_in": "Raman", "gruneisen_parameter": 0.3, "slope_cm-1_per_GPa": 0.4, "kinetic_energy_and_motion": "As 98%; stretches As–As"}, {"frequency_cm-1": 122, "symmetry": "B3g", "allowed_in": "Raman", "gruneisen_parameter": -0.2, "slope_cm-1_per_GPa": -0.4, "kinetic_energy_and_motion": "As 99%; stretches As–As"}, {"frequency_cm-1": 132, "symmetry": "Ag", "allowed_in": "Raman", "gruneisen_parameter": 1.4, "slope_cm-1_per_GPa": 2.4, "kinetic_energy_and_motion": "As 98%"}, {"frequency_cm-1": 133, "symmetry": "B2g", "allowed_in": "Raman", "gruneisen_parameter": 1.4, "slope_cm-1_per_GPa": 2.3, "kinetic_energy_and_motion": "As 97%"}, {"frequency_cm-1": 148, "symmetry": "Ag", "allowed_in": "Raman", "gruneisen_parameter": 2.2, "slope_cm-1_per_GPa": 4.2, "kinetic_energy_and_motion": "Se 69%, Y 31%"}, {"frequency_cm-1": 155, "symmetry": "B3u", "allowed_in": "infrared", "gruneisen_parameter": 1.3, "slope_cm-1_per_GPa": 2.6, "kinetic_energy_and_motion": "Se 54%, As 45%"}, {"frequency_cm-1": 158, "symmetry": "B1u", "allowed_in": "infrared", "gruneisen_parameter": 1.1, "slope_cm-1_per_GPa": 2.3, "kinetic_energy_and_motion": "Se 92%"}, {"frequency_cm-1": 172, "symmetry": "Ag", "allowed_in": "Raman", "gruneisen_parameter": 1.09, "slope_cm-1_per_GPa": 2.4, "kinetic_energy_and_motion": "Y 66%, Se 34%"}, {"frequency_cm-1": 173, "symmetry": "B3u", "allowed_in": "infrared", "gruneisen_parameter": 2.48, "slope_cm-1_per_GPa": 5.5, "kinetic_energy_and_motion": "Y 61%, As 23%, Se 16%"}, {"frequency_cm-1": 178, "symmetry": "B1u", "allowed_in": "infrared", "gruneisen_parameter": 2.19, "slope_cm-1_per_GPa": 5.0, "kinetic_energy_and_motion": "Y 51%, Se 47%"}, {"frequency_cm-1": 179, "symmetry": "Ag", "allowed_in": "Raman", "gruneisen_parameter": 1.85, "slope_cm-1_per_GPa": 4.2, "kinetic_energy_and_motion": "Y 50%, Se 44%"}, {"frequency_cm-1": 179, "symmetry": "B2u", "allowed_in": "infrared", "gruneisen_parameter": 2.03, "slope_cm-1_per_GPa": 4.6, "kinetic_energy_and_motion": "Se 50%, Y 50%"}, {"frequency_cm-1": 180, "symmetry": "B3g", "allowed_in": "Raman", "gruneisen_parameter": 2.06, "slope_cm-1_per_GPa": 4.7, "kinetic_energy_and_motion": "Se 50%, Y 49%"}, {"frequency_cm-1": 190, "symmetry": "B2g", "allowed_in": "Raman", "gruneisen_parameter": 1.58, "slope_cm-1_per_GPa": 3.8, "kinetic_energy_and_motion": "Se 59%, Y 28%"}, {"frequency_cm-1": 191, "symmetry": "Au", "allowed_in": "neither Raman nor infrared", "gruneisen_parameter": 1.9, "slope_cm-1_per_GPa": 4.6, "kinetic_energy_and_motion": "Se 66%, Y 34%"}, {"frequency_cm-1": 191, "symmetry": "B1g", "allowed_in": "Raman", "gruneisen_parameter": 1.92, "slope_cm-1_per_GPa": 4.7, "kinetic_energy_and_motion": "Se 66%, Y 34%"}, {"frequency_cm-1": 192, "symmetry": "B3u", "allowed_in": "infrared", "gruneisen_parameter": 1.93, "slope_cm-1_per_GPa": 4.7, "kinetic_energy_and_motion": "Se 64%, Y 35%"}, {"frequency_cm-1": 197, "symmetry": "B1u", "allowed_in": "infrared", "gruneisen_parameter": 1.58, "slope_cm-1_per_GPa": 4.0, "kinetic_energy_and_motion": "Y 62%, As 37%"}, {"frequency_cm-1": 198, "symmetry": "B2g", "allowed_in": "Raman", "gruneisen_parameter": 0.9, "slope_cm-1_per_GPa": 2.3, "kinetic_energy_and_motion": "Y 42%, As 30%, Se 28%; stretches As–As"}, {"frequency_cm-1": 203, "symmetry": "Ag", "allowed_in": "Raman", "gruneisen_parameter": 0.0, "slope_cm-1_per_GPa": 0.0, "kinetic_energy_and_motion": "As 94%; stretches As–As"}, {"frequency_cm-1": 207, "symmetry": "B2g", "allowed_in": "Raman", "gruneisen_parameter": 0.57, "slope_cm-1_per_GPa": 1.5, "kinetic_energy_and_motion": "As 57%, Y 25%, Se 18%; stretches As–As"}], "bulk_modulus_GPa": 78, "percent_change_of_axes_for_1_percent_of_volume": {"a": 0.38, "b": 0.28, "c": 0.34}}, "structure": {"cell": {"a": 17.545, "b": 3.896, "c": 3.943}, "sites": [["Y", "4c", 0.1398, 0.25, 0.2339], ["As", "4c", 0.0019, 0.25, 0.711], ["Se", "4c", 0.3126, 0.25, 0.2363]], "relaxed_in": "r²SCAN", "starting_structure": "a calculated one from the Materials Project"}, "ground_state": {"method": "r²SCAN", "program": "dft", "energy_above_hull_meV_per_atom": 0, "magnetic_order": "none"}, "notes_on_the_results": {"notes": ["If it's really a metal, free electrons largely hide the infrared lines.", "A separate calculation of its harmonic spectrum, by frozen waves, found no imaginary mode at its own wavevectors.", "The remaining notes are on the crystal's structure and ground state.", "The ground state's bands, in r²SCAN, touch or overlap only slightly, and that functional can close a real gap."]}, "run_times": {"this_property": ["r²SCAN relaxation in a fixed cell, 6 runs (12 atoms, 160 k-points): from 15 s (3 steps) to 25 s (4 steps) on 16 vCPUs (AMD EPYC), summing to 1.9 min.", "r²SCAN DFPT Γ-point phonons with their ground state, 3 runs (12 atoms, 324 k-points): 19 to 28 min each on 16 vCPUs (AMD EPYC), summing to 68 min.", "Together these used 19 vCPU-hours."]}}